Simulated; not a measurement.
{"formula": "CdZnO2", "space_group": "Pna2_1", "property": "Seebeck coefficient against doping and temperature", "of": {"carriers": "holes"}, "method": {"name": "Boltzmann equation at a constant relaxation time, on HSE06's bands with spin–orbit coupling, as our own script fitted them to its levels and r²SCAN's", "program": "The DFT code and BoltzTraP2 26.3.1", "known_error": "In our tests on 16 doped crystals with gaps under 1 eV in r²SCAN, it missed 66 measured coefficients by 20 μV/K in the median, and nine in ten by under 70."}, "notes": ["BoltzTraP2 interpolated the bands from 105 k-points that symmetry leaves distinct, and misses further points near the edges by about 1 meV.", "Each mass is that of one parabolic band with as many holes and the same conductivity or Seebeck coefficient.", "The values without an axis are for grains of all orientations side by side.", "While one sign of carrier conducts, the coefficient depends on how the relaxation time changes with energy, and not on its length. The second set of values has scattering in proportion to the density of states, which in doped crystals missed measurements by more, nearly always falling short, and sometimes had the wrong sign.", "Doping only moves the Fermi level in the static crystal's bands, which is crude at 10²¹ per cm³. Phonon drag and polarons are left out, and whether the crystal can be so doped or so heated isn't calculated.", "The remaining notes are on the crystal's structure and ground state.", "The gap of an oxide of Zn, Cd, In or tetravalent Sn in r²SCAN is often half the real one."], "caution": "Some of these results are doubtful; see the notes after them.", "structure": {"cell": {"a": 5.896, "b": 6.891, "c": 5.452}, "sites": [["Cd", "4a", 0.0898, 0.1229, 0], ["Zn", "4a", 0.0765, 0.6266, 0.0028], ["O", "4a", 0.0614, 0.6076, 0.3634], ["O", "4a", 0.1004, 0.1423, 0.4069]], "relaxed_in": "r²SCAN", "starting_structure": "a calculated one from the Alexandria database"}, "values": {"net_doping_per_cm3": [1e+18, 1e+19, 1e+20, 1e+21], "seebeck_coefficient_microvolt_per_K": {"300 K": [624, 426, 236, 93], "600 K": [730, 532, 336, 161], "900 K": [787, 589, 392, 204]}, "seebeck_coefficient_with_scattering_by_density_of_states_microvolt_per_K": {"300 K": [534, 340, 168, 50], "600 K": [654, 456, 264, 106], "900 K": [709, 520, 325, 148]}, "seebeck_coefficient_by_axis_microvolt_per_K": {"a": {"300 K": [621, 424, 234, 89], "600 K": [726, 528, 332, 158], "900 K": [785, 587, 390, 203]}, "b": {"300 K": [616, 419, 230, 91], "600 K": [723, 525, 330, 156], "900 K": [779, 581, 384, 196]}, "c": {"300 K": [639, 442, 251, 100], "600 K": [745, 547, 351, 172], "900 K": [801, 603, 406, 216]}}, "conductivity_over_relaxation_time_1e18_per_ohm_m_s": {"300 K": [0.015, 0.15, 1.5, 14], "600 K": [0.014, 0.14, 1.4, 14], "900 K": [0.014, 0.14, 1.4, 13]}, "conductivity_over_relaxation_time_by_axis_1e18_per_ohm_m_s": {"a": {"300 K": [0.017, 0.17, 1.7, 15], "600 K": [0.016, 0.16, 1.6, 15], "900 K": [0.015, 0.15, 1.5, 14]}, "b": {"300 K": [0.018, 0.18, 1.7, 15], "600 K": [0.016, 0.16, 1.6, 15], "900 K": [0.014, 0.14, 1.4, 14]}, "c": {"300 K": [0.011, 0.11, 1.1, 12], "600 K": [0.012, 0.12, 1.2, 12], "900 K": [0.012, 0.12, 1.2, 12]}}, "undoped_seebeck_coefficient_microvolt_per_K": {"900 K": -704}, "undoped_seebeck_coefficient_with_scattering_by_density_of_states_microvolt_per_K": {"900 K": -871}, "undoped_seebeck_coefficient_by_axis_microvolt_per_K": {"a": {"900 K": -685}, "b": {"900 K": -695}, "c": {"900 K": -732}}, "undoped_conductivity_over_relaxation_time_1e18_per_ohm_m_s": {"900 K": 0.00041}, "undoped_conductivity_over_relaxation_time_by_axis_1e18_per_ohm_m_s": {"a": {"900 K": 0.00042}, "b": {"900 K": 0.00042}, "c": {"900 K": 0.00041}}, "undoped_carriers_of_each_sign_per_cm3": {"900 K": 3200000000000000.0}, "fermi_level_below_the_valence_band_top_eV": {"300 K": [-0.11, -0.05, 0.01, 0.13], "600 K": [-0.29, -0.17, -0.05, 0.1], "900 K": [-0.5, -0.32, -0.14, 0.07]}, "conductivity_mass_in_electron_masses": {"300 K": [1.8, 1.8, 1.9, 2.0], "600 K": [2.0, 2.0, 2.0, 2.0], "900 K": [2.1, 2.1, 2.1, 2.1]}, "seebeck_mass_in_electron_masses": {"300 K": [2.7, 2.8, 2.8, 3.3], "600 K": [3.1, 3.1, 3.2, 3.4], "900 K": [3.3, 3.3, 3.3, 3.3]}, "highest_power_factor_over_relaxation_time_1e10_W_per_m_K2_s": {"300 K": 12, "600 K": 36, "900 K": 55}, "doping_at_that_power_factor_per_cm3": {"300 K": 1e+21, "600 K": 1e+21, "900 K": 1e+21}, "seebeck_coefficient_at_that_power_factor_microvolt_per_K": {"300 K": 93, "600 K": 161, "900 K": 204}, "with_a_coefficient_of_at_least_100_microvolt_per_K": {"highest_power_factor_over_relaxation_time_1e10_W_per_m_K2_s": {"300 K": 12}, "doping_at_that_power_factor_per_cm3": {"300 K": 8e+20}, "seebeck_coefficient_at_that_power_factor_microvolt_per_K": {"300 K": 101}}, "gap_of_these_bands_eV": 1.59}, "ground_state": {"method": "r²SCAN", "program": "dft", "energy_above_hull_meV_per_atom": 41, "magnetic_order": "none"}, "notes_on_the_results": {"notes": ["The bands are r²SCAN's, corrected by a fit to HSE06's own levels at 38 k-points. Near the edges the fit misses a point that is left out of it by about 3 meV, on average.", "The bands have a gap of 1.59 eV, against a gap of 0.46 eV in r²SCAN with spin–orbit coupling.", "Within 0.3 eV of their top, the valence bands have maxima at Γ (one valley), at Γ (one valley, 0.02 eV lower) and at Γ (one valley, 0.10 eV lower).", "The undoped values hang on the gap, and the coefficient above all on the assumption that electrons and holes have the same relaxation time. At 900 K they hold only for a perfect crystal, since a real one's defects can outnumber so few carriers. At 900 K the coefficient can be tens of μV/K off, since the sums count no state over 18 kT from the Fermi level. At 300 and 600 K the gap is too wide for the sums to give them.", "The highest power factor is sought among the dopings of 10¹⁷ to 10²¹ per cm³ that give the coefficient the carriers' own sign, and leave the Fermi level within 0.5 eV of the gap. At 300, 600 and 900 K it is still rising at one of those limits. At 300 K its coefficient is under 100 μV/K in size, so the carriers' own conduction of heat would leave a poor thermoelectric.", "The remaining notes are on the crystal's structure and ground state.", "Learned potentials relaxed some other structures of this formula and put them higher, and DFT didn't calculate them, so one may still be lower."]}, "run_times": {"this_property": ["r²SCAN+SOC single point with band energies, 7 runs (16 atoms, 96 k-points): from 26 s (bands at 3 k-points) to 58 s (bands at 50 k-points) on 16 vCPUs, summing to 4.3 min.", "Gaussian-process model of a hybrid's correction to the bands, 3 runs: 1 s each on 4 vCPUs (AMD EPYC), summing to 3 s.", "HSE06+SOC single point with band energies, 4 runs (16 atoms, 3×3×3 k-mesh, light settings): from 2.0 min (bands at 6 k-points) to 2.9 min (bands at 9 k-points) on 32 vCPUs (AMD EPYC), summing to 9.7 min.", "BoltzTraP2, band interpolation and Boltzmann transport (16 atoms, 20 bands, 105 irreducible k-points): 11 s on 4 vCPUs (AMD EPYC).", "BoltzTraP2, band interpolation and search for valleys (16 atoms, 20 bands, 105 irreducible k-points): 6 s on 4 vCPUs (AMD EPYC).", "Together these used 6.4 vCPU-hours."]}}